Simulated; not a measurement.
{"formula": "CO2", "space_group": "P4_2/mnm", "property": "orbital make-up of the electronic states", "method": {"name": "r²SCAN+rVV10, with Löwdin's projections of the states", "program": "our DFT code", "known_error": "In our tests on 61 crystals, our DFT code and VASP agreed within 0.05 eV on a centre and 1 point on a share nine times in ten, but another choice of orbitals often changes a share by 10 to 60% of itself, and typically moves a centre by 0.1 eV, or by 0.3 for an early metal's d and 0.7 for a metal's p."}, "notes": ["Our DFT code projects the states on free atoms' orbitals, made orthogonal by Löwdin's method, and our own script averages over energy, so counts and shares are approximate.", "A shell's centre is the mean energy of the middle 80% of its filled states, over all its element's atoms, and its marks are the means around their 10% and 90% points. Its count includes its share of the bonds, so a formally empty shell has one too.", "What a shell has below the lowest energy that is counted, as in the 2s bands of N, O and F, is left out, so its count can be short.", "Energies are from the valence-band top, and states are counted down to −12 eV. A shell may have gaps between its marks, so its centre is a mean and needn't be a level. Weight in a distant band can pull a mark far out, and the centre too.", "The shares of the highest filled and the lowest empty state are means over any states that are degenerate with them. Those within 0.3 eV can differ, since a flatter band nearby can outweigh that state.", "The remaining notes are on the crystal's structure and ground state.", "In a crystal of molecules, the gap in r²SCAN+rVV10 was typically 35 to 45% narrower than by G₀W₀ in our tests."], "caution": "Some of these results are doubtful; see the notes after them.", "structure": {"cell": {"a": 4.193, "c": 4.604}, "sites": [["C", "2a", 0, 0, 0], ["O", "4f", 0.1957, 0.1957, 0]], "relaxed_in": "r²SCAN+rVV10", "starting_structure": "a calculated one from the Materials Project"}, "values": {"filled_shells": {"C 2p": {"electrons_per_atom": 1.7, "centre_eV": -4.3, "lower_mark_eV": -5.2, "upper_mark_eV": -3.8}, "O 2p": {"electrons_per_atom": 4.5, "centre_eV": -2.83, "lower_mark_eV": -5.6, "upper_mark_eV": -0.3}}, "shares_within_0.3_eV_of_the_valence_band_top_percent": {"O 2p": 99, "the rest": 1}, "shares_within_0.3_eV_of_the_conduction_band_bottom_percent": {"O 2p": 10, "C 2p": 1, "the rest": 89}, "shares_of_the_highest_filled_state_percent": {"O 2p": 99, "the rest": 1}, "shares_of_the_lowest_empty_state_percent": {"O 2p": 9, "the rest": 91}}, "ground_state": {"method": "r²SCAN+rVV10", "program": "our DFT code", "energy_above_hull_meV_per_atom": 9, "magnetic_order": "none"}, "notes_on_the_results": {"notes": ["The rest of the states lies in shells that aren't named, such as most elements' outer s, or in no orbital, as between the atoms. At the conduction-band bottom it is so large that the named shells are a poor description.", "The remaining notes are on the crystal's structure and ground state.", "The crystal lies 9 meV per atom above another structure of this formula, a measured one (COD 9007643) in space group Pa-3."]}, "run_times": {"this_property": ["Our DFT code, r²SCAN+rVV10 single point with density of states (6 atoms, 6×6×6 k-mesh, 2,028-point k-mesh for the density of states): 7 s on 4 vCPUs (Intel Xeon)."]}}